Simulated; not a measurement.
{"formula": "Ag3OF", "space_group": "C2/m", "property": "orbital make-up of the electronic states", "method": {"name": "r²SCAN, with Löwdin's projections of the states", "program": "our DFT code", "known_error": "In our tests on 61 crystals, our DFT code and VASP agreed within 0.05 eV on a centre and 1 point on a share nine times in ten, but another choice of orbitals often changes a share by 10 to 60% of itself, and typically moves a centre by 0.1 eV, or by 0.3 for an early metal's d and 0.7 for a metal's p."}, "notes": ["Our DFT code projects the states on free atoms' orbitals, made orthogonal by Löwdin's method, and our own script averages over energy, so counts and shares are approximate.", "A shell's centre is the mean energy of the middle 80% of its filled states, over all its element's atoms, and its marks are the means around their 10% and 90% points. Its count includes its share of the bonds, so a formally empty shell has one too.", "What a shell has below the lowest energy that is counted, as in the 2s bands of N, O and F, is left out, so its count can be short.", "Energies are from the Fermi level, and states are counted down to −12 eV. A shell may have gaps between its marks, so its centre is a mean and needn't be a level. Weight in a distant band can pull a mark far out, and the centre too.", "Densities of states are of both spins, and are converged to about 5%, except beside narrow peaks and in dips. Those at the Fermi level are averaged over about 0.1 eV, so beside a steep edge they take in its tail.", "The rest of the states lies in shells that aren't named, such as most elements' outer s, or in no orbital, as between the atoms. Most metals' empty p shells aren't projected on, so their neighbours' counts and shares take in part of that weight.", "The remaining notes are on the crystal's structure and ground state.", "r²SCAN puts Cu's and Ag's filled d levels too high, so such a compound's gap is typically 0.8 to 1.5 eV too narrow, and can close."], "caution": "Some of these results are doubtful; see the notes after them.", "values": {"filled_shells": {"Ag 4d": {"electrons_per_atom": 9.8, "centre_eV": -3.09, "lower_mark_eV": -4.9, "upper_mark_eV": -1.6}, "O 2p": {"electrons_per_atom": 5.0, "centre_eV": -3.38, "lower_mark_eV": -5.7, "upper_mark_eV": -0.5}, "F 2p": {"electrons_per_atom": 5.7, "centre_eV": -4.61, "lower_mark_eV": -6.0, "upper_mark_eV": -1.9}}, "states_at_the_fermi_level_per_eV_per_atom": 0.069, "mean_states_per_eV_per_atom_in_ranges_from_the_fermi_level": {"−1.5 to 0 eV": 0.67, "−0.3 to 0 eV": 0.4, "0 to 0.3 eV": 0.027, "0 to 1.5 eV": 0.086}, "shares_at_the_fermi_level_percent": {"Ag 4d": 46, "O 2p": 40, "F 2p": 5, "the rest": 9}, "states_at_the_fermi_level_per_eV_per_atom_of_its_element": {"Ag 4d": 0.053, "O 2p": 0.14, "F 2p": 0.018}}, "structure": {"cell": {"a": 11.05, "b": 4.446, "c": 6.892, "beta": 118.45}, "sites": [["Ag", "4i", 0.0616, 0, 0.3443], ["Ag", "4i", 0.3257, 0, 0.3391], ["Ag", "4i", 0.3448, 0, 0.872], ["O", "4i", 0.4624, 0, 0.6941], ["F", "4i", 0.1736, 0, 0.9711]], "relaxed_in": "r²SCAN", "starting_structure": "a calculated one from the Alexandria database"}, "ground_state": {"method": "r²SCAN", "program": "our DFT code", "energy_above_hull_meV_per_atom": 62, "magnetic_order": "none"}, "notes_on_the_results": {"notes": ["Averaged over about 0.1 eV, the curve that gives the ranges' means has 0.140 at its own Fermi level, so the figures at the Fermi level depend much on how the states are smeared and sampled.", "Within 1.5 eV of the Fermi level the density of states, per eV and atom and averaged over about 0.1 eV, is highest (1.03) at −1.35 eV. It stays above half of that from −1.58 to −0.23 eV, which reaches beyond those 1.5 eV. Within 1.5 eV of the Fermi level it is lowest (0.028) at +0.15 eV."]}, "run_times": {"this_property": ["Our DFT code, r²SCAN single point with density of states (10 atoms, 10×10×10 k-mesh, 18×18×18 k-mesh for the density of states): 68 s on 16 vCPUs (AMD EPYC)."]}}